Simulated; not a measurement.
{"formula": "Ba2PdGa3", "space_group": "Fmmm", "property": "plasma frequency and Fermi velocity", "method": {"name": "r²SCAN", "program": "The DFT code and BoltzTraP2 26.3.1", "known_error": "In our tests on 28 metals, its plasma frequencies missed the measured ones by 13% in the median and were mostly too high, most of all in the magnets Fe and FeSn, at 1.7 and 2.6 times the measured."}, "notes": ["BoltzTraP2 interpolated the bands from 5449 irreducible k-points. The sums over the Fermi surface are at 300 K, without spin–orbit coupling. The plasma frequency is Drude's, unscreened. All electrons are taken to have one mean free path λ, which isn't calculated. Correlations that make electrons heavier are left out."], "structure": {"cell": {"a": 8.884, "b": 10.007, "c": 15.184}, "sites": [["Ba", "8f", 0.25, 0.25, 0.25], ["Ba", "8h", 0, 0.2309, 0], ["Pd", "8i", 0, 0, 0.1654], ["Ga", "8i", 0, 0, 0.3333], ["Ga", "16n", 0.2442, 0, 0.4161]], "relaxed_in": "r²SCAN", "starting_structure": "a calculated one from the Alexandria database"}, "values": {"plasma_frequency_eV": 3.55, "rms_fermi_velocity_1e5_m_per_s": 4.77, "resistivity_times_mean_free_path_1e-16_ohm_m2": 21.4, "lowest_plasma_frequency_eV": 1.69, "highest_plasma_frequency_eV": 4.26, "resistivity_times_mean_free_path_along_best_axis_1e-16_ohm_m2": 16.2, "resistivity_times_mean_free_path_along_worst_axis_1e-16_ohm_m2": 55.8}, "ground_state": {"method": "r²SCAN", "program": "dft", "energy_above_hull_meV_per_atom": 62, "magnetic_order": "none"}, "notes_on_the_results": {"notes": ["The plasma frequency is 4.26 eV along c, 4.11 along a and 1.69 along b, with a root mean square of 3.55. On their own k-mesh, these sums have 0.60 states per eV and atom at the Fermi level.", "The resistivity times λ is 16.2 × 10⁻¹⁶ Ω m² along c, 16.5 along a and 55.8 along b, with a harmonic mean of 21.4."]}, "run_times": {"this_property": ["r²SCAN single point with band energies, 15 runs (12 atoms, 147 k-points): from 8 s (bands at 50 k-points) to 86 s (bands at 1,362 k-points) on 16 vCPUs, summing to 13 min.", "BoltzTraP2, band interpolation and Boltzmann transport, 5 runs (12 atoms): from 3 s (7 bands, 50 irreducible k-points) to 28 s (8 bands, 1,915 irreducible k-points) on 4 vCPUs (Intel Xeon), summing to 46 s.", "BoltzTraP2, band interpolation and Boltzmann transport (12 atoms, 8 bands, 5,449 irreducible k-points): 1.9 min on 32 vCPUs (Intel Xeon).", "Together these used 4.4 vCPU-hours."]}}